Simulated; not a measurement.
{"formula": "Mn7Fe", "space_group": "Fm-3m", "property": "relaxed structure and formation energy", "method": {"name": "r²SCAN", "program": "dft", "known_error": "On magnetic metals in our tests, it missed measured formation enthalpies by 0.08 eV per atom and volumes by 2% on average. Its competing phases and elements may have used any of our builds. Put on one zero, their energies agreed within 0.13 meV per atom in nine of ten, but about one magnetic run in fifty ended in another state."}, "notes": ["A learned potential took the relaxation's first steps, and DFT finished it. No distortion of lower symmetry was looked for, except any that an order of spins or orbitals brings, so the crystal may be unstable against one.", "The hull is built from a list of measured and predicted phases of these elements, in the same method. Most of those were relaxed by a learned potential and then loosely by DFT, which in a few left the potential's cell as it was.", "In our tests the cohesive energies of 22 transition metals missed by 0.4 eV per atom on average, and a compound carries its elements' errors in proportion.", "The states at the Fermi level are averaged over about 0.1 eV.", "A label such as Mn1 counts that element's sites, in the structure's order.", "The formation energy is relative to antiferromagnetic δ-Mn (lower in r²SCAN than its usual form) and ferromagnetic bcc Fe.", "Our list of phases has no other structure of this formula, so none was compared.", "r²SCAN puts the magnetic metals Cr, Fe and Co too low in energy beside many of their compounds, so one that has been made can seem unstable, most of all where that element is among its competing phases. In our tests, the formation energies of CoSb, Co₂P, Zr₂Co, HfCo₂, FeGe, FeSi and Cr₃Si lay about 0.1 to 0.2 eV per atom above measured ones, but those of Pt's alloys with Cr or Fe (CrPt₃, FePt, FePt₃ and Fe₃Pt) lay about as far below.", "A non-collinear magnetic order, of which none was calculated, may be lower.", "r²SCAN can give a metal moments that are too large, or that the real one lacks, and can choose the wrong order.", "r²SCAN's large moments on Mn made several metals' volumes over 5% too large in our tests."], "caution": "Some of these results are doubtful; see the notes after them.", "structure": {"cell": {"a": 7.552}, "sites": [["Mn", "4a", 0, 0, 0], ["Mn", "24d", 0, 0.25, 0.25], ["Fe", "4b", 0.5, 0.5, 0.5]], "relaxed_in": "r²SCAN", "before_relaxation": {"source": "a calculated one from the Alexandria database", "space_group": "Fm-3m", "cell": {"a": 6.992}, "sites": [["Mn", "4a", 0, 0, 0], ["Mn", "24d", 0, 0.25, 0.25], ["Fe", "4b", 0.5, 0.5, 0.5]]}}, "values": {"formation_energy_eV_per_atom": 0.059, "energy_above_hull_meV_per_atom": 59, "cohesive_energy_eV_per_atom": 3.35, "band_gap_eV": 0.0, "states_at_fermi_level_per_eV_per_atom": 0.68, "unenhanced_sommerfeld_coefficient_mJ_per_K2_per_mol_of_atoms": 1.6, "density_g_per_cm3": 6.79, "volume_Å3_per_atom": 13.46, "magnetic_order": "ferrimagnetic", "kind_of_order_is_decided_in_this_method": true, "net_moment_μB_per_formula_unit": 10.95, "dimensions_of_bonding": 3, "is_polar": false, "nearest_neighbours_Å": {"Mn–Fe": 2.67, "Mn–Mn": 2.67}, "neighbours": {"Mn1": "12 Mn at 2.67 Å [cuboctahedron]", "Mn2": "10 Mn at 2.67 Å and 2 Fe at 2.67 Å [cuboctahedron]", "Fe": "12 Mn at 2.67 Å [cuboctahedron]"}, "lowest_mixture_of_other_formulas": [{"formula": "Mn", "share_of_atoms": 0.875}, {"formula": "Fe", "share_of_atoms": 0.125}], "energy_above_that_mixture_meV_per_atom": 59}, "notes_on_the_results": {"notes": ["In its magnetic order, a distortion strains the crystal by up to 2.2%, which is averaged out in the structure that is given."]}, "run_times": {"relaxation_and_ground_state": ["The learned potential PET-OMat, first guess at the structure, which DFT may not use (8 atoms): 10 s on 4 vCPUs (AMD EPYC).", "r²SCAN single point, 32 runs (spin-polarised): from 5 s to 43 s (both of those: 8 atoms, 7×7×7 k-mesh, light settings) on 4 vCPUs, summing to 8.5 min.", "r²SCAN single point (16 atoms, 512 k-points, spin-polarised): 38 s on 16 vCPUs (AMD EPYC).", "r²SCAN relaxation, 6 runs (spin-polarised): from 9 s (8 atoms, 7×7×7 k-mesh, 4 steps) to 1.8 min (16 atoms, 150 k-points, 8 steps) on 4 vCPUs, summing to 2.9 min.", "r²SCAN relaxation, 2 runs (spin-polarised): 12 s (8 atoms, 1,024 k-points, 6 steps) and 62 s (16 atoms, 512 k-points, 5 steps) on 16 vCPUs (AMD EPYC).", "r²SCAN single point, 7 runs (8 atoms, 7×7×7 k-mesh, spin-polarised, light settings): 9 s to 1.7 min each on 4 vCPUs, summing to 5.0 min.", "r²SCAN single point (8 atoms, 7×7×7 k-mesh, spin-polarised, light settings): 1.8 min on 16 vCPUs (AMD EPYC).", "r²SCAN single point, with its SCF unconverged (8 atoms, 7×7×7 k-mesh, spin-polarised, light settings): 2.9 min on 4 vCPUs (AMD EPYC 9R45).", "r²SCAN single point with band energies (8 atoms, 1,024 k-points, bands at 194 k-points, spin-polarised): 48 s on 4 vCPUs (Intel Xeon Platinum 8488C).", "Together these used 2.3 vCPU-hours."]}}